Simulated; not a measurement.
{"formula": "Zn2SbBr", "space_group": "I-42d", "property": "relaxed structure and formation energy", "method": {"name": "r²SCAN+rVV10", "program": "dft"}, "notes": ["A learned potential took the relaxation's first steps, and DFT finished it. No distortion of lower symmetry was looked for, except any that an order of spins or orbitals brings, so the crystal may be unstable against one.", "The values with spin–orbit coupling rest on a further run, with no atom moved. All the others leave it out.", "The hull is built from a list of measured and predicted phases of these elements, in the same method. Most of those were relaxed by a learned potential and then loosely by DFT, which in a few left the potential's cell as it was.", "The formation energy is relative to hcp Zn, rhombohedral Sb and solid Br₂.", "Our list of phases has no other structure of this formula, so none was compared.", "The gap in r²SCAN+rVV10 is typically 20 to 30% too narrow, by our tests."], "values": {"formation_energy_eV_per_atom": -0.33, "energy_above_hull_meV_per_atom": 77, "cohesive_energy_eV_per_atom": 2.24, "band_gap_eV": 1.44, "gap_is_direct": false, "least_direct_gap_eV": 1.48, "density_g_per_cm3": 4.97, "volume_Å3_per_atom": 27.78, "magnetic_order": "none", "formation_energy_with_spin_orbit_eV_per_atom": -0.328, "band_gap_with_spin_orbit_eV": 1.36, "least_direct_gap_with_spin_orbit_eV": 1.36, "dimensions_of_bonding": 3, "is_polar": false, "nearest_neighbours_Å": {"Zn–Sb": 2.54, "Zn–Br": 2.71}, "neighbours": {"Zn": "2 Sb at 2.54 Å and 2 Br at 2.71 Å [ZnSb₂Br₂ tetrahedron, angles 106 to 117°]", "Sb": "4 Zn at 2.54 Å [tetrahedron, angles 104 to 112°]", "Br": "4 Zn at 2.71 Å [BrZn₄ tetrahedron]"}, "lowest_mixture_of_other_formulas": [{"formula": "ZnSb", "space_group": "Pbca", "share_of_atoms": 0.5, "formation_energy_eV_per_atom": -0.055, "structure_is_from": "the Materials Project"}, {"formula": "ZnBr2", "space_group": "I4_1/acd", "share_of_atoms": 0.375, "formation_energy_eV_per_atom": -1.011, "structure_is_from": "the Materials Project"}, {"formula": "Zn", "share_of_atoms": 0.125}], "energy_above_that_mixture_meV_per_atom": 77}, "structure": {"cell": {"a": 5.954, "c": 12.539}, "sites": [["Zn", "8d", 0.2245, 0.25, 0.125], ["Sb", "4a", 0, 0, 0], ["Br", "4b", 0, 0, 0.5]], "relaxed_in": "r²SCAN+rVV10", "before_relaxation": {"source": "a calculated one from the Alexandria database", "space_group": "I-42d", "cell": {"a": 6.105, "c": 12.768}, "sites": [["Zn", "8d", 0.2198, 0.25, 0.125], ["Sb", "4a", 0, 0, 0], ["Br", "4b", 0, 0, 0.5]]}}, "notes_on_the_results": {"notes": ["No moments survive from a start with parallel spins.", "The band gap is indirect, from a point near k = (0.36, 0.36, 0) to Γ. The least direct gap lies at Γ. Here k is in the reciprocal axes of the conventional cell."], "on_the_method": {"known_error": "On compounds with a large volume per atom in our tests, it missed measured formation enthalpies by 0.06 eV per atom and volumes by 1.7% on average. Its competing phases and elements may have used any of our builds. Put on one zero, their energies agreed within 0.13 meV per atom in nine of ten, but about one magnetic run in fifty ended in another state."}}, "run_times": {"relaxation_and_ground_state": ["The learned potential PET-MAD, first guess at the structure, which DFT may not use (8 atoms): 9 s on 4 vCPUs (Intel Xeon).", "r²SCAN+rVV10 single point, 3 runs (8 atoms): from 7 s (32 k-points) to 20 s (75 k-points, spin-polarised) on 4 vCPUs (Intel Xeon), summing to 42 s.", "r²SCAN+rVV10 relaxation (8 atoms, 75 k-points, 5 steps): 20 s on 4 vCPUs (Intel Xeon).", "r²SCAN+rVV10 single point with band energies, 3 runs (8 atoms, 75 k-points): from 12 s (bands at 10 k-points) to 17 s (bands at 50 k-points) on 4 vCPUs (Intel Xeon), summing to 42 s.", "r²SCAN+rVV10+SOC single point with band energies (8 atoms, 32 k-points, bands at 10 k-points): 8 s on 16 vCPUs (Intel Xeon).", "Together these used 9.7 vCPU-minutes."]}}